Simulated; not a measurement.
{"formula": "AgBr", "space_group": "Fm-3m", "property": "refractive index and optical absorption", "method": {"name": "r²SCAN by independent particles, moved to HSE06's gap, without excitons, local fields, phonons or spin–orbit coupling", "program": "dft", "known_error": "In our tests on 54 crystals with direct gaps over 1.2 eV, it missed the refractive index measured below the gap by 3% on average, while Abbe numbers were about a quarter too high, and absorption near the edge was often only half the measured."}, "notes": ["The onsets share the error of HSE06's gap. In our tests on 80 compounds of Cu or Ag, HSE06 missed the measured gap by 0.35 eV on average, and was usually too narrow.", "Coordinates of k are in the reciprocal axes of the conventional cell.", "The remaining notes are on the crystal's structure and ground state.", "r²SCAN puts Cu's and Ag's filled d levels too high, so such a compound's gap is typically 1 to 2 eV too narrow, and can close."], "caution": "Some of these results are doubtful; see the notes after them.", "values": {"refractive_index_at_long_wavelengths": 2.24, "electronic_permittivity": 5.01, "refractive_index_at_589_nm": 2.34, "abbe_number": null, "onset_of_direct_absorption_at_1_per_μm_eV": 3.78, "onset_above_band_gap_eV": 1.75, "onset_of_direct_absorption_at_10_per_μm_eV": 3.88, "direct_absorption_at_589_nm_per_μm": 0, "efficiency_of_an_ideal_solar_cell_0.5_μm_thick_by_direct_absorption_percent": 0.2}, "measured": ["The measured refractive index is 2.253, for light of 589.3 nm (quoted by Nezamabadi et al., European Journal of Mineralogy, 2025).", "An index that is measured with visible or near-infrared light lies above its long-wavelength limit, and the more so the nearer the light is to the gap.", "Measured: electronic permittivity 4.6 (from n squared).", "Measured: electronic permittivity 4.62 (NaCl type).", "Measured: refractive index 2.253 (bromargyrite (halite type), at 589 nm).", "Measured: refractive index 2.25 (printed as n_e).", "Measured: refractive index 2.2 (mid-IR optics)."], "structure": {"cell": {"a": 5.785}, "sites": [["Ag", "4a", 0, 0, 0], ["Br", "4b", 0.5, 0.5, 0.5]], "relaxed_in": "r²SCAN", "starting_structure": "a calculated one from the Materials Project"}, "ground_state": {"method": "r²SCAN", "program": "dft", "energy_above_hull_meV_per_atom": 0, "magnetic_order": "none"}, "notes_on_the_results": {"notes": ["Every transition is moved up by 0.57 eV, which makes the least direct gap 3.78 eV, as in HSE06. The band gap in HSE06 is 2.03 eV, and without phonons nothing is absorbed between the two.", "The transition across r²SCAN's least direct gap, at a point near k = (0.04, 0.04, 0), is allowed: its Kane energy 2|p|²/m is 3.71 eV, as a mean over polarisations. Another strong transition lies only 0.08 eV higher, and isn't counted.", "Up to 11 eV, the mean ε₂, smoothed by 0.1 eV, has peaks of 10 at 5.5 eV, 4.6 at 7.0 eV and 5.3 at 9.0 eV.", "The index rises by 0.0792 from 656 to 486 nm, for an Abbe number of 16.9, which doesn't count, since with phonons the crystal would absorb some of that light across its indirect gap.", "Sunlight (AM1.5G) offers 13.9 mA/cm² above the band gap of 2.03 eV, of which a film 500 nm thick on a mirror, with no reflection at its front, absorbs 0.1 by direct transitions. With only the radiative loss of a perfect absorber with that gap, a film's efficiency would be 0.2%. With so indirect a gap a real film also absorbs with a phonon's help, as silicon does, and could be far more efficient.", "Spin–orbit coupling, which is left out, narrows the band gap by 0.08 eV, and may move the onsets by as much.", "The remaining notes are on the crystal's structure and ground state.", "The crystal's relaxation began in space group P2_1/m with 4 atoms in the primitive cell, and ended within 0.03 Å of the higher symmetry of space group Fm-3m."]}, "run_times": {"this_property": ["HSE06 single point with band energies (2 atoms, 7×7×7 k-mesh, bands at 2 k-points): 7 s on 16 vCPUs (AMD EPYC).", "r²SCAN single point with independent-particle optics (2 atoms, 7×7×7 k-mesh, 23 bands, k·p interpolation between the k-points): 11 s on 4 vCPUs (AMD EPYC).", "r²SCAN single point with independent-particle optics (2 atoms, 7×7×7 k-mesh, 1 k-point for the optics, 5 empty bands): 3 s on 4 vCPUs (AMD EPYC).", "Together these used 2.8 vCPU-minutes."]}}